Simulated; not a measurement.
{"formula": "MnGeAs2", "space_group": "I-42d", "property": "magnetic order and moments", "units": {"net spin moment": "μB per formula unit", "spin moment of Mn": "μB"}, "notes": ["An atom's calculated moment is the spin within a sphere whose radius is about 0.4 of its shortest bond. That isn't what is measured: in an ionic crystal it leaves out part of the ion's spin, a tenth in one test. So no difference from a measured moment is worked out.", "A ground state's magnetic order is among collinear orders.", "A ground state's net spin moment is of the spins alone.", "A ground state's spin moment of Mn is of the spin within an atomic sphere.", "A hybrid's magnetic order is among a few collinear orders from r²SCAN's search.", "The starting structure is a calculated one from the Alexandria database, with 8 atoms in the primitive cell.", "The ground states with a U are in PBE+U (U = 3.9 eV on Mn).", "Each ground state has the lowest of a few collinear magnetic orders, which needn't be the real crystal's.", "A method without structure_from relaxed the crystal itself. Its time sums all of its runs on this crystal, with any search of magnetic orders. A method with structure_from starts from that ground state, whose runs its time leaves out, and so does one with relaxed_again_from, which then relaxes the crystal by its own method. Runs on elements and free atoms, which many crystals share, are mostly left out too. Machines differ, so like runs' times can differ severalfold. K-points are counted before symmetry."], "calculated": {"the local density approximation": [{"method": "LDA", "program": "our DFT code", "qualified_as": {"net spin moment": "in its own antiferromagnetic order"}, "caution": "Some of these results are doubtful; see the notes after them.", "values": {"magnetic order": "antiferromagnetic", "net spin moment": 0.0, "spin moment of Mn": 3.24}, "vCPU_hours": 0.83, "longest_run": "Our DFT code, LDA single point with band energies (8 atoms, 245 k-points, bands at 643 k-points, spin-polarised): 58 s on 16 vCPUs (AMD EPYC)", "notes_on_the_results": {"notes": ["The order that is lowest in the list has no final run to set against this one, so the pattern of the opposed spins is in doubt."]}}], "GGAs": [{"method": "AM05", "program": "VASP 6.6.1", "qualified_as": {"net spin moment": "in its own antiferromagnetic order"}, "values": {"magnetic order": "antiferromagnetic", "net spin moment": 0.0, "spin moment of Mn": 3.6}}, {"method": "BLYP", "program": "our DFT code", "qualified_as": {"net spin moment": "in its own antiferromagnetic order"}, "values": {"magnetic order": "antiferromagnetic", "net spin moment": 0.0, "spin moment of Mn": 3.77}, "vCPU_hours": 0.59, "longest_run": "Our DFT code, BLYP relaxation (8 atoms, 200 k-points, spin-polarised, 7 steps): 43 s on 4 vCPUs (AMD EPYC)"}, {"method": "PBE", "program": "VASP 6.6.1", "qualified_as": {"net spin moment": "in its own antiferromagnetic order"}, "values": {"magnetic order": "antiferromagnetic", "net spin moment": 0.0, "spin moment of Mn": 3.72}}, {"method": "PBE", "program": "our DFT code", "qualified_as": {"net spin moment": "in its own antiferromagnetic order"}, "values": {"magnetic order": "antiferromagnetic", "net spin moment": 0.0, "spin moment of Mn": 3.72}, "vCPU_hours": 0.42, "longest_run": "Our DFT code, PBE relaxation (8 atoms, 200 k-points, spin-polarised, 5 steps): 31 s on 4 vCPUs (AMD EPYC)"}, {"method": "PBEsol", "program": "our DFT code", "qualified_as": {"net spin moment": "in its own antiferromagnetic order"}, "values": {"magnetic order": "antiferromagnetic", "net spin moment": 0.0, "spin moment of Mn": 3.55}, "vCPU_hours": 0.36, "longest_run": "Our DFT code, PBEsol relaxation (8 atoms, 200 k-points, spin-polarised, 7 steps): 41 s on 4 vCPUs (AMD EPYC)"}, {"method": "PBEsol", "program": "VASP 6.6.1", "qualified_as": {"net spin moment": "in its own antiferromagnetic order"}, "values": {"magnetic order": "antiferromagnetic", "net spin moment": 0.0, "spin moment of Mn": 3.55}}, {"method": "revPBE", "program": "our DFT code", "qualified_as": {"net spin moment": "in its own antiferromagnetic order"}, "values": {"magnetic order": "antiferromagnetic", "net spin moment": 0.0, "spin moment of Mn": 3.84}, "vCPU_hours": 0.4, "longest_run": "Our DFT code, revPBE relaxation (8 atoms, 200 k-points, spin-polarised, 5 steps): 29 s on 4 vCPUs (AMD EPYC)"}, {"method": "RPBE", "program": "our DFT code", "qualified_as": {"net spin moment": "in its own antiferromagnetic order"}, "values": {"magnetic order": "antiferromagnetic", "net spin moment": 0.0, "spin moment of Mn": 3.88}, "vCPU_hours": 0.48, "longest_run": "Our DFT code, RPBE relaxation (8 atoms, 200 k-points, spin-polarised, 5 steps): 36 s on 4 vCPUs (AMD EPYC)"}], "GGAs with dispersion forces": [{"method": "BEEF-vdW", "program": "VASP 6.6.1", "qualified_as": {"net spin moment": "in its own antiferromagnetic order"}, "values": {"magnetic order": "antiferromagnetic", "net spin moment": 0.0, "spin moment of Mn": 3.92}}, {"method": "optB86b-vdW", "program": "VASP 6.6.1", "qualified_as": {"net spin moment": "in its own antiferromagnetic order"}, "values": {"magnetic order": "antiferromagnetic", "net spin moment": 0.0, "spin moment of Mn": 3.67}}, {"method": "optB88-vdW", "program": "VASP 6.6.1", "qualified_as": {"net spin moment": "in its own antiferromagnetic order"}, "values": {"magnetic order": "antiferromagnetic", "net spin moment": 0.0, "spin moment of Mn": 3.69}}, {"method": "PBE+D3", "program": "our DFT code", "qualified_as": {"net spin moment": "in its own antiferromagnetic order"}, "values": {"magnetic order": "antiferromagnetic", "net spin moment": 0.0, "spin moment of Mn": 3.6}, "vCPU_hours": 0.46, "longest_run": "Our DFT code, PBE+D3 relaxation (8 atoms, 200 k-points, spin-polarised, 8 steps): 42 s on 4 vCPUs (AMD EPYC)"}, {"method": "rev-vdW-DF2", "program": "VASP 6.6.1", "qualified_as": {"net spin moment": "in its own antiferromagnetic order"}, "values": {"magnetic order": "antiferromagnetic", "net spin moment": 0.0, "spin moment of Mn": 3.66}}, {"method": "revPBE+D3", "program": "our DFT code", "qualified_as": {"net spin moment": "in its own antiferromagnetic order"}, "values": {"magnetic order": "antiferromagnetic", "net spin moment": 0.0, "spin moment of Mn": 3.61}, "vCPU_hours": 0.56, "longest_run": "Our DFT code, revPBE+D3 relaxation (8 atoms, 200 k-points, spin-polarised, 6 steps): 33 s on 4 vCPUs (AMD EPYC)"}, {"method": "rVV10", "program": "VASP 6.6.1", "qualified_as": {"net spin moment": "in its own antiferromagnetic order"}, "values": {"magnetic order": "antiferromagnetic", "net spin moment": 0.0, "spin moment of Mn": 3.62}}, {"method": "vdW-DF-cx", "program": "VASP 6.6.1", "qualified_as": {"net spin moment": "in its own antiferromagnetic order"}, "values": {"magnetic order": "antiferromagnetic", "net spin moment": 0.0, "spin moment of Mn": 3.66}}, {"method": "vdW-DF2", "program": "VASP 6.6.1", "qualified_as": {"net spin moment": "in its own antiferromagnetic order"}, "values": {"magnetic order": "antiferromagnetic", "net spin moment": 0.0, "spin moment of Mn": 3.77}}, {"method": "vdW-DF3-opt2", "program": "VASP 6.6.1", "qualified_as": {"net spin moment": "in its own antiferromagnetic order"}, "values": {"magnetic order": "antiferromagnetic", "net spin moment": 0.0, "spin moment of Mn": 3.63}}], "meta-GGAs": [{"method": "LAK", "program": "VASP 6.6.1", "qualified_as": {"net spin moment": "in its own antiferromagnetic order"}, "values": {"magnetic order": "antiferromagnetic", "net spin moment": 0.0, "spin moment of Mn": 4.23}}, {"method": "MS2", "program": "VASP 6.6.1", "qualified_as": {"net spin moment": "in its own antiferromagnetic order"}, "values": {"magnetic order": "antiferromagnetic", "net spin moment": 0.0, "spin moment of Mn": 3.97}}, {"method": "revTPSS", "program": "VASP 6.6.1", "qualified_as": {"net spin moment": "in its own antiferromagnetic order"}, "values": {"magnetic order": "antiferromagnetic", "net spin moment": 0.0, "spin moment of Mn": 3.82}}, {"method": "r²SCAN", "program": "our DFT code", "qualified_as": {"net spin moment": "in its own antiferromagnetic order"}, "values": {"magnetic order": "antiferromagnetic", "net spin moment": 0.0, "spin moment of Mn": 4.09}, "vCPU_hours": 0.52, "longest_run": "Our DFT code, r²SCAN single point with band energies (8 atoms, 200 k-points, bands at 5 k-points, spin-polarised): 37 s on 4 vCPUs (Intel Xeon)"}, {"method": "r²SCAN", "program": "VASP 6.6.1", "qualified_as": {"net spin moment": "in its own antiferromagnetic order"}, "values": {"magnetic order": "antiferromagnetic", "net spin moment": 0.0, "spin moment of Mn": 4.09}}, {"method": "r²SCAN", "program": "ABINIT 10.8.3", "qualified_as": {"net spin moment": "in its own antiferromagnetic order"}, "values": {"magnetic order": "antiferromagnetic", "net spin moment": 0.0, "spin moment of Mn": 4.08}}, {"method": "r²SCAN+D3", "program": "our DFT code", "qualified_as": {"net spin moment": "in its own antiferromagnetic order"}, "values": {"magnetic order": "antiferromagnetic", "net spin moment": 0.0, "spin moment of Mn": 4.05}, "vCPU_hours": 0.72, "longest_run": "Our DFT code, r²SCAN+D3 single point (8 atoms, 432 k-points, spin-polarised): 26 s on 4 vCPUs (AMD EPYC)"}, {"method": "r²SCAN+D4", "program": "our DFT code", "qualified_as": {"net spin moment": "in its own antiferromagnetic order"}, "values": {"magnetic order": "antiferromagnetic", "net spin moment": 0.0, "spin moment of Mn": 4.06}, "vCPU_hours": 0.57, "longest_run": "Our DFT code, r²SCAN+D4 single point (8 atoms, 432 k-points, spin-polarised): 23 s on 4 vCPUs (AMD EPYC)"}, {"method": "r²SCAN+rVV10", "program": "our DFT code", "qualified_as": {"net spin moment": "in its own antiferromagnetic order"}, "values": {"magnetic order": "antiferromagnetic", "net spin moment": 0.0, "spin moment of Mn": 4.06}, "vCPU_hours": 0.8, "longest_run": "Our DFT code, r²SCAN+rVV10 single point (16 atoms, 108 k-points, spin-polarised, light settings): 33 s on 16 vCPUs (Intel Xeon)"}, {"method": "SCAN", "program": "VASP 6.6.1", "qualified_as": {"net spin moment": "in its own antiferromagnetic order"}, "values": {"magnetic order": "antiferromagnetic", "net spin moment": 0.0, "spin moment of Mn": 4.05}}], "functionals with a Hubbard U": [{"method": "PBE+U", "program": "our DFT code", "qualified_as": {"net spin moment": "in its own antiferromagnetic order"}, "values": {"magnetic order": "antiferromagnetic", "net spin moment": 0.0, "spin moment of Mn": 4.37}, "vCPU_hours": 0.35, "longest_run": "Our DFT code, PBE+U relaxation (8 atoms, 200 k-points, spin-polarised, 6 steps): 28 s on 4 vCPUs (AMD EPYC)"}, {"method": "PBEsol with its own U and V", "program": "our DFT code", "structure_from": "r²SCAN", "calculation": "linear response for U and V", "magnetic_order_of_its_ground_state": "antiferromagnetic", "values": {"spin moment of Mn": 4.35}, "vCPU_hours": 0.79, "longest_run": "Our DFT code, PBEsol+U+V self-consistent Hubbard parameters by DFPT with ground states and bands (8 atoms, 2×2×2 k-mesh, 4-point q-mesh, spin-polarised): 3.0 min on 16 vCPUs (Intel Xeon)"}, {"method": "r²SCAN with its own U and V", "program": "our DFT code", "structure_from": "r²SCAN", "calculation": "linear response for U and V in r²SCAN", "magnetic_order_of_its_ground_state": "antiferromagnetic", "values": {"spin moment of Mn": 4.43}, "vCPU_hours": 4.5, "longest_run": "Our DFT code, r²SCAN+U+V self-consistent Hubbard parameters by finite-difference linear response in the cell and a supercell, with ground states and bands (64 atoms, 1 k-point, spin-polarised): 4.5 min on 60 vCPUs (AMD EPYC)"}], "hybrid functionals": [{"method": "B3LYP", "program": "our DFT code", "qualified_as": {"net spin moment": "in its own antiferromagnetic order"}, "values": {"magnetic order": "antiferromagnetic", "net spin moment": 0.0, "spin moment of Mn": 4.27}, "vCPU_hours": 2.6, "longest_run": "Our DFT code, B3LYP relaxation (8 atoms, 32 k-points, spin-polarised, 6 steps): 1.9 min on 16 vCPUs (AMD EPYC)"}, {"method": "HSE06", "program": "our DFT code", "qualified_as": {"net spin moment": "in its own antiferromagnetic order"}, "values": {"magnetic order": "antiferromagnetic", "net spin moment": 0.0, "spin moment of Mn": 4.32}, "vCPU_hours": 2.8, "longest_run": "Our DFT code, HSE06 relaxation (8 atoms, 32 k-points, spin-polarised, 4 steps): 2.9 min on 16 vCPUs (AMD EPYC)"}, {"method": "HSE06+D3", "program": "our DFT code", "qualified_as": {"net spin moment": "in its own antiferromagnetic order"}, "values": {"magnetic order": "antiferromagnetic", "net spin moment": 0.0, "spin moment of Mn": 4.25}, "vCPU_hours": 4.0, "longest_run": "Our DFT code, HSE06+D3 relaxation (8 atoms, 32 k-points, spin-polarised, 4 steps): 2.9 min on 16 vCPUs (AMD EPYC)"}, {"method": "HSEsol", "program": "our DFT code", "qualified_as": {"net spin moment": "in its own antiferromagnetic order"}, "values": {"magnetic order": "antiferromagnetic", "net spin moment": 0.0, "spin moment of Mn": 4.26}, "vCPU_hours": 4.7, "longest_run": "Our DFT code, HSEsol relaxation (8 atoms, 32 k-points, spin-polarised, 4 steps): 3.6 min on 16 vCPUs (AMD EPYC)"}, {"method": "PBE0", "program": "our DFT code", "qualified_as": {"net spin moment": "in its own antiferromagnetic order"}, "values": {"magnetic order": "antiferromagnetic", "net spin moment": 0.0, "spin moment of Mn": 4.32}, "vCPU_hours": 3.0, "longest_run": "Our DFT code, PBE0 relaxation (8 atoms, 32 k-points, spin-polarised, 5 steps): 2.0 min on 16 vCPUs (AMD EPYC)"}, {"method": "r²SCAN0", "program": "our DFT code", "qualified_as": {"net spin moment": "in its own antiferromagnetic order"}, "values": {"magnetic order": "antiferromagnetic", "net spin moment": 0.0, "spin moment of Mn": 4.4}, "vCPU_hours": 3.2, "longest_run": "Our DFT code, r²SCAN0 single point (8 atoms, 32 k-points, spin-polarised): 2.6 min on 16 vCPUs (AMD EPYC)"}, {"method": "r²SCANh", "program": "our DFT code", "qualified_as": {"net spin moment": "in its own antiferromagnetic order"}, "values": {"magnetic order": "antiferromagnetic", "net spin moment": 0.0, "spin moment of Mn": 4.25}, "vCPU_hours": 3.2, "longest_run": "Our DFT code, r²SCANh single point with band energies (8 atoms, 75 k-points, bands at 6 k-points, spin-polarised): 2.9 min on 16 vCPUs (Intel Xeon)"}]}, "without_a_value": [{"methods": ["r²SCAN-L in VASP"], "why": "Our set-up doesn't run it."}, {"methods": ["OFR2 in VASP"], "why": "It gave no result. The electrons did not reach self-consistency."}]}